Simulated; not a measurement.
{"formula": "EuSe", "space_group": "Fm-3m", "property": "the elastic constants, and the bulk, shear and Young's moduli, in a hybrid", "method": {"name": "small strains in a hybrid, starting from the crystal as relaxed in PBE0", "program": "dft", "run_in": "PBE0", "as_run": ["The DFT code strained the relaxed crystal in PBE0. Its stresses aren't corrected for its coarse k-mesh, since r²SCAN may not hold this insulator's state."], "in_general": "The crystal is strained slightly along each independent direction, in the hybrid that relaxed it and its own magnetic order. Each cell's atoms are relaxed on a coarse k-mesh, and r²SCAN's change of stress on a fine one corrects for that, except in a magnetic or correlated insulator, or where a strain nearly closes r²SCAN's gap. The moduli are Hill's means at 0 K. The DFT code relaxes the crystal and each strained cell's atoms, and gives the stresses. Our own scripts combine them and fit the constants."}, "notes": ["The DFT code strained the relaxed crystal in PBE0. Its stresses aren't corrected for its coarse k-mesh, since r²SCAN may not hold this insulator's state."], "structure": {"cell": {"a": 6.213}, "sites": [["Eu", "4a", 0, 0, 0], ["Se", "4b", 0.5, 0.5, 0.5]], "relaxed_in": "PBE0", "starting_structure": "a measured one from the Crystallography Open Database"}, "values": {"bulk_modulus_in_GPa": 44, "shear_modulus_in_GPa": 31, "Young's_modulus_in_GPa": 75}, "notes_on_the_results": {"notes": ["Elastic constants in GPa (atoms relaxed under strains of about 1%): C₁₁ = 106, C₁₂ = 12.9, C₄₄ = 23.1.", "A polycrystal, by Hill's mean: bulk modulus 44.0 GPa, shear modulus 30.7 GPa, Young's modulus 74.8 GPa, Poisson's ratio 0.22."]}, "run_times": {"this_calculation": ["PBE0 relaxation in a fixed cell for the elastic constants, 3 runs (2 atoms, 9×9×9 k-mesh, spin-polarised, 1 step): 92 s to 2.5 min each on 16 vCPUs (AMD EPYC), summing to 5.8 min."]}}